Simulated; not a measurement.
{"formula": "Ba2TeSe", "space_group": "R-3m", "property": "surface energy and band edges", "of": {"face": "(1 0 -1 1)", "termination": "half a plane of Te, with Ba at 1.00 Å beneath it as cut"}, "method": {"name": "r²SCAN+rVV10 on a slab, with HSE06 for the band edges that are marked so", "program": "dft", "known_error": "In our tests on ten faces, ionisation energies were on average 0.4 eV off in HSE06 and 0.8 in r²SCAN, and up to 1.1 and 1.7 too low (MgO), and seven faces' affinities 0.3 and 0.4 eV off on average, and up to 0.9 and 1.2; the surface energy is untested."}, "notes": ["The band edges are the crystal's own, and leave out the face's states in the gap.", "The cut leaves half of one plane on each side, and a face that ends in a whole plane can have very different values.", "The cut breaks 7.8 Ba–Te (3.47 Å) and 5.2 Ba–Se (3.34 Å) bonds per nm², for the two new faces together.", "The slab is bare and stoichiometric. A learned potential (PET-OMat) chose its cut and starting positions, from which r²SCAN+rVV10 relaxed it, with its middle held. A reconstruction may have been missed.", "The remaining notes are on the crystal's structure and ground state.", "The gap in r²SCAN+rVV10 is typically 20 to 30% too narrow, by our tests.", "With spin–orbit coupling a gap in r²SCAN+rVV10 is usually too narrow, so it needn't be nearer the real one than the gap without."], "values": {"surface_energy_J_per_m2": 0.69, "ionisation_energy_eV": 5.07, "electron_affinity_eV": 3.11, "ionisation_energy_hse06_eV": 5.31, "electron_affinity_hse06_eV": 2.92, "gap_at_face_eV": 1.53, "filled_surface_states_above_valence_top_eV": 0.43, "tensile_surface_stress_averaged_over_directions_N_per_m": 0.1, "outer_atoms_move_out_from_slab_middle_A": {"Te": 0.01}}, "structure": {"cell": {"a": 4.81, "c": 23.646}, "sites": [["Ba", "6c", 0, 0, 0.2451], ["Te", "3a", 0, 0, 0], ["Se", "3b", 0, 0, 0.5]], "relaxed_in": "r²SCAN+rVV10", "starting_structure": "a calculated one from the Alexandria database", "slab": {"atoms": 48, "thickness_A": 24.6, "surface_cell": {"a": 8.36, "b": 9.62, "gamma": 73.3}}}, "ground_state": {"method": "r²SCAN+rVV10", "program": "dft", "energy_above_hull_meV_per_atom": 12, "magnetic_order": "none"}, "notes_on_the_results": {"notes": ["The values leave out spin–orbit coupling, which takes the crystal's gap from 1.96 to 1.73 eV, and can move both band edges.", "Another cut of this face gives 0.72 J/m²."]}, "run_times": {"this_property": ["The learned potential PET-OMat, first guess at the structure, which DFT may not use (4 atoms): 10 s on 4 vCPUs (AMD EPYC).", "The learned potential PET-OMat, screening and relaxations of candidate slabs, 3 runs (at most 128 atoms): from 24 s (1 face) to 94 s (13 faces) on 16 vCPUs (Intel Xeon), summing to 2.4 min.", "r²SCAN+rVV10 relaxation in a fixed cell, 8 runs (cell with vacuum): from 16 s (20 atoms, 8 k-points, 4 steps) to 48 s (44 atoms, 4 k-points, 5 steps) on 16 vCPUs, summing to 4.2 min.", "r²SCAN+rVV10 single point, 10 runs (cell with vacuum): from 13 s (32 atoms, 4 k-points) to 41 s (48 atoms, 9 k-points) on 16 vCPUs, summing to 4.4 min.", "r²SCAN+rVV10 single point, 5 runs: from 8 s (4 atoms, 120 k-points) to 22 s (28 atoms, 2 k-points, cell with vacuum) on 4 vCPUs (AMD EPYC), summing to 71 s.", "r²SCAN+rVV10 single point with band energies, 4 runs (cell with vacuum): from 34 s (28 atoms, 15 k-points, bands at 18 k-points) to 1.9 min (48 atoms, 9 k-points, bands at 17 k-points) on 16 vCPUs (AMD EPYC), summing to 5.7 min.", "r²SCAN+rVV10 single point with band energies, 2 runs (4 atoms, bands at 1 k-point): 4 s (49 k-points) and 5 s (64 k-points) on 4 vCPUs (AMD EPYC).", "HSE06 single point, 5 runs: from 7 s (4 atoms, 64 k-points) to 80 s (32 atoms, 4 k-points, cell with vacuum) on 16 vCPUs (AMD EPYC), summing to 4.2 min.", "Together these used 5.7 vCPU-hours.", "These runs were for 4 cuts of its faces together."]}}